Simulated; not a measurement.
{"formula": "CrN2", "space_group": "P-6m2", "property": "band gap", "method": {"name": "HSE06, without phonons or spin–orbit coupling, but for the values that name the coupling", "program": "dft", "known_error": "In our tests on eight compounds of Cr, Fe, Co or Ni without moments, HSE06's gap was always wider than the measured one, by 0.5 to 2.3 eV, about as much as it lay above plain r²SCAN's."}, "caution": "The crystal's structure or ground state is in some doubt; see the notes after the results.", "structure": {"cell": {"a": 2.707, "c": 3.678}, "sites": [["Cr", "1a", 0, 0, 0], ["N", "2h", "1/3", "2/3", 0.3169]], "relaxed_in": "r²SCAN", "starting_structure": "a calculated one from the Alexandria database"}, "values": {"band_gap_eV": 0.52, "gap_type": "indirect", "valence_top_at": "H", "conduction_bottom_at": "K", "least_direct_gap_eV": 0.97, "least_direct_gap_at": "H", "band_gap_with_spin_orbit_eV": 0.49}, "ground_state": {"method": "r²SCAN", "program": "dft", "energy_above_hull_meV_per_atom": 254, "band_gap_eV": 0.58, "magnetic_order": "none"}, "notes_on_the_results": {"notes": ["The gap with spin–orbit coupling is HSE06's, less the 0.03 eV that the coupling takes from the gap in r²SCAN on this structure.", "The remaining notes are on the crystal's structure and ground state.", "Another structure of this formula, one built by analogy in space group P6_3/mmc, lies 18 meV per atom below the crystal."]}, "run_times": {"this_property": ["HSE06 single point with band energies (3 atoms, 800 k-points, bands at 2 k-points): 9 s on 16 vCPUs (AMD EPYC).", "HSE06 single point (3 atoms, 800 k-points): 8 s on 16 vCPUs (AMD EPYC).", "r²SCAN+SOC single point with band energies (3 atoms, 800 k-points, with a search for the band edges over many further k-points): 10 s on 4 vCPUs (AMD EPYC).", "Together these used 5.2 vCPU-minutes.", "Of these, the runs added for a study of the band edges with spin–orbit coupling (methods run: r²SCAN+SOC) used 40 vCPU-seconds.", "A calculation may also rest on runs that weren't added for it."]}}